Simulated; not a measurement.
{"formula": "Cu3SbSe4", "space_group": "I-42m", "property": "each d shell's own U and V, and the gap and moments with them", "method": {"name": "linear response for U and V in r²SCAN, starting from the crystal as relaxed in r²SCAN", "program": "dft", "settings": {"element": "Cu"}, "run_in": "r²SCAN+U+V", "as_run": ["Linear response in the DFT code, in r²SCAN, gives this crystal no U. Cu has a full d shell, with every orbital at least 96% filled, and a full shell barely responds to a shift of its levels, so that a U from it would mean nothing."], "in_general": "U, the repulsion within a d shell, and V, that with the ligands' p shells, come from their occupations' response to shifted levels, self-consistently in r²SCAN, on the ground state's structure and magnetic order. A U belongs to its functional and orbitals, here the 2+ ions'. Gaps missed measured ones by 0.4 eV on average in chlorides, bromides and chalcogenides, and 1 in oxides. MnF₂'s is over 3 eV too narrow. The DFT code calculates the states, their responses and each U and V. Our own scripts take means, gaps and orbitals' shares from its outputs, and the middle of any V that it gives only as a range."}, "structure": {"cell": {"a": 5.664, "c": 11.286}, "sites": [["Cu", "2a", 0, 0, 0], ["Cu", "4d", 0, 0.5, 0.25], ["Sb", "2b", 0, 0, 0.5], ["Se", "8i", 0.2343, 0.2343, 0.1337]], "relaxed_in": "r²SCAN", "starting_structure": "a measured one from the Crystallography Open Database"}, "values": {"mean_U_by_linear_response_in_r²SCAN_in_eV": null, "mean_V_to_the_ligands_by_linear_response_in_r²SCAN_in_eV": null, "band_gap_by_r²SCAN+U+V_in_eV": null, "band_gap_by_r²SCAN+U_with_its_own_U_and_no_V_in_eV": null, "largest_moment_of_an_atom_by_r²SCAN+U+V_in_μB": null}, "notes_on_the_results": {"notes": ["Linear response in the DFT code, in r²SCAN, gives this crystal no U. Cu has a full d shell, with every orbital at least 96% filled, and a full shell barely responds to a shift of its levels, so that a U from it would mean nothing."]}, "run_times": {"this_calculation": ["r²SCAN+U+V ground state (8 atoms, 3×3×3 k-mesh): 4 s on 16 vCPUs (Intel Xeon)."]}}